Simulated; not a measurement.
{"formula": "Ti2Ga", "space_group": "P6_3/mmc", "property": "relaxed structure and ground state", "method": {"name": "PBEsol", "program": "dft", "in_general": "The crystal is relaxed with density functional theory in a plane-wave PAW code, using PBEsol, a GGA functional, with spin. DFT starts from a learned potential's guess (PET-MAD or PET-OMat) where that lies near the starting structure, and from the starting structure too where the guess goes far. A few collinear magnetic orders are tried wherever a moment survives, and the relaxation keeps the starting symmetry unless such an order lowers it. All this is at 0 K, for perfectly ordered crystals, without zero-point energy, spin–orbit coupling, a Hubbard U or long-range dispersion forces."}, "values": {"volume_Å3_per_atom": 15.57, "density_g_per_cm3": 5.88, "formation_energy_eV_per_atom": -0.437, "band_gap_eV": 0.0, "magnetic_order": "none"}, "structure": {"cell": {"a": 4.475, "c": 5.387}, "sites": [["Ti", "2a", 0, 0, 0], ["Ti", "2c", "1/3", "2/3", 0.25], ["Ga", "2d", "1/3", "2/3", 0.75]], "relaxed_in": "PBEsol", "starting_structure": "a measured one from the Crystallography Open Database", "before_relaxation": {"space_group": "P6_3/mmc", "cell": {"a": 4.51, "c": 5.5}, "sites": [["Ti", "2a", 0, 0, 0], ["Ti", "2c", "1/3", "2/3", 0.25], ["Ga", "2d", "1/3", "2/3", 0.75]]}}, "measured": ["Measured at an unlisted temperature: a = 4.510 Å and c = 5.500 Å (Poroshkovaya Metallurgiya, page 90, 1983; COD 1522382). The relaxed volume is 3.6% smaller."], "notes_on_the_results": {"notes": ["Relaxed Ti₂Ga: space group P6_3/mmc, 6 atoms in the primitive cell, 15.57 Å³ per atom, 5.88 g/cm³", "Neighbours: Ti1 has 8 Ti (2 at 2.69 and 6 at 2.91 Å) and 6 Ga at 2.91 Å. Ti2 has 5 Ga (3 at 2.58 and 2 at 2.69 Å) and 6 Ti at 2.91 Å. Ga has 11 Ti (3 at 2.58, 2 at 2.69 and 6 at 2.91 Å). The shortest Ga–Ga distance is 3.73 Å.", "Formation energy: −0.437 eV per atom, from ω-Ti (space group P6/mmm; PBEsol puts this form 14 meV per atom lower than hcp Ti) and α-Ga (space group Cmce).", "Magnetism: no moments. No lower state came from starting with parallel or opposed spins.", "Band gap (PBEsol): none, so it is a metal. The density of states at the Fermi level, averaged over about 0.1 eV, is 1.23 per eV per atom."]}, "run_times": {"this_calculation": ["PBEsol single point, 17 runs: from 3 s (6 atoms, 448 k-points, light settings) to 39 s (12 atoms, 224 k-points, spin-polarised, light settings) on 4 vCPUs, summing to 3.4 min.", "PBEsol relaxation (6 atoms, 448 k-points, 5 steps): 7 s on 4 vCPUs (AMD EPYC).", "PBEsol single point with band energies (6 atoms, 648 k-points, bands at 201 k-points): 15 s on 4 vCPUs (AMD EPYC).", "Together these used 15 vCPU-minutes."]}}